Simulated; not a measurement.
{"formula": "AgRhS2", "space_group": "R3m", "property": "phonon spectrum", "method": {"name": "harmonic phonons by finite displacements in r²SCAN", "program": "Our DFT code for the forces and phonopy 4.13 for the interpolation, with our own scripts for the force constants and sums", "known_error": "In our tests of r²SCAN, 11 of 136 crystals with a measured structure had an imaginary mode, and in 7 crystals whose lowest mode was at 20i to 73i cm⁻¹, VASP's lay within 9 cm⁻¹ of it."}, "notes": ["The force constants are from frozen waves at 8 distinct wavevectors, on a superlattice that is at least 14 Å across.", "The LO–TO splitting is from Born charges and ε∞ found by perturbation theory in our DFT code with r²SCAN.", "The zone's boundary is listed only where a wave doubles the cell.", "The dispersion's lines are in the reciprocal axes of the conventional cell, and run from Γ up to the wave that doubles the primitive cell. A point with * is interpolated, which is least sure for the lowest branches, and can make a real mode imaginary. At ζ = 0 the longitudinal modes have their shift for that direction. A mode with * that lies below the lowest calculated one may be the interpolation's own error.", "A negative frequency is an imaginary one.", "Wavevectors q are in the reciprocal axes of the conventional cell.", "The remaining notes are on the crystal's structure and ground state.", "r²SCAN puts Cu's and Ag's filled d levels too high, so such a compound's gap is typically 0.6 to 1.1 eV too narrow, and can close."], "caution": "Some of these results are doubtful; see the notes after them.", "values": {"has_imaginary_modes": true, "most_imaginary_frequency_cm-1": -27, "most_imaginary_at": "q = (1/4, 1/4, 3/2)", "highest_frequency_cm-1": 384, "optical_frequencies_at_gamma_cm-1": [19, 19, 164, 274, 276, 276, 335, 335, 384], "frequencies_at_zone_boundary_cm-1": {"q = (0, 1/2, 1)": [-17, -12, 108, 152, 161, 238, 242, 265, 308, 323, 334, 361], "q = (1/2, 0, 1/2)": [-16, -3, 110, 159, 163, 235, 239, 271, 314, 317, 326, 360], "q = (0, 0, 3/2)": [15, 15, 38, 38, 107, 131, 275, 275, 277, 337, 337, 384]}, "dispersion_cm-1": {"(ζ, 0, 0)": {"ζ = 0": [0, 0, 0, 19, 28, 164, 274, 276, 285, 335, 340, 384], "ζ = 3/8*": [-9, -3, 101, 140, 156, 211, 245, 275, 305, 318, 338, 365], "ζ = 3/4": [8, 9, 85, 103, 134, 162, 249, 279, 299, 324, 340, 376], "ζ = 9/8*": [12, 16, 55, 67, 96, 144, 259, 278, 293, 332, 341, 382], "ζ = 3/2": [-17, -12, 108, 152, 161, 238, 242, 265, 308, 323, 334, 361]}, "(ζ, ζ, 0)": {"ζ = 0": [0, 0, 0, 19, 28, 164, 274, 276, 285, 335, 340, 384], "ζ = 1/6*": [-8, 15, 75, 119, 152, 168, 248, 283, 300, 324, 340, 371], "ζ = 1/4": [-23, 15, 108, 148, 177, 214, 235, 281, 302, 323, 335, 358], "ζ = 1/3*": [-29, 18, 110, 152, 207, 213, 225, 279, 302, 328, 343, 345], "ζ = 1/2": [-17, -12, 108, 152, 161, 238, 242, 265, 308, 323, 334, 361]}, "(0, 0, ζ)": {"ζ = 0": [0, 0, 0, 19, 19, 168, 276, 276, 278, 335, 335, 384], "ζ = 3/8*": [10, 10, 21, 21, 33, 165, 276, 276, 278, 335, 335, 384], "ζ = 3/4*": [14, 14, 29, 29, 64, 156, 276, 276, 278, 336, 336, 384], "ζ = 9/8*": [15, 15, 35, 35, 91, 143, 275, 275, 277, 337, 337, 384], "ζ = 3/2": [15, 15, 38, 38, 107, 131, 275, 275, 277, 337, 337, 384]}}, "density_of_states": {"bin_width_cm-1": 20, "percent_of_modes": [10, 0, 1, 2, 3, 6, 3, 8, 3, 2, 2, 5, 5, 6, 4, 7, 13, 5, 5, 1], "percent_imaginary": 6.9}, "mean_frequency_cm-1": null, "zero_point_energy_meV_per_atom": null, "vibrational_entropy_J_per_K_mol_atoms": null, "isochoric_heat_capacity_J_per_K_mol_atoms": null}, "structure": {"cell": {"a": 3.545, "c": 20.016}, "sites": [["Ag", "3a", 0, 0, 0], ["Rh", "3a", 0, 0, 0.1541], ["S", "3a", 0, 0, 0.4235], ["S", "3a", 0, 0, 0.8793]], "relaxed_in": "r²SCAN", "starting_structure": "a calculated one from the Alexandria database"}, "ground_state": {"method": "r²SCAN", "program": "our DFT code", "energy_above_hull_meV_per_atom": 38, "magnetic_order": "none"}, "notes_on_the_results": {"notes": ["There are imaginary modes at 4 of the 8 wavevectors that were calculated. The lowest calculated mode is 27i cm⁻¹ at q = (1/4, 1/4, 3/2). It has 99% of its kinetic energy on Ag, and moves the atoms mostly perpendicular to c. Ag moves furthest. So the crystal would distort at 0 K, unless zero-point motion prevents it. Heat can make such a structure stable, which harmonic phonons can't show.", "The optical frequencies at Γ are without the shift of the longitudinal modes, which takes none above the highest.", "The sums over the modes don't count as values, since they need every mode to be real. With every imaginary mode, which is 6.9% of all, taken as a real one of the same size, the sums over the zone give a mean frequency of 204 cm⁻¹, a zero-point energy of 37.9 meV per atom, and at 298 K an entropy of 36.6 and a heat capacity of 22.5 J/(K·mol of atoms).", "The remaining notes are on the crystal's structure and ground state.", "The crystal lies 38 meV per atom above another structure of this formula, one from OQMD in space group P2_1/m."]}, "run_times": {"this_property": ["Our DFT code, r²SCAN single point, 9 runs (4 atoms, 800 k-points): 15 to 32 s each on 4 vCPUs (Intel Xeon), summing to 4.3 min.", "Our DFT code, r²SCAN single point, 48 runs: from 14 s (8 atoms, 400 k-points) to 80 s (16 atoms, 200 k-points) on 16 vCPUs (Intel Xeon), summing to 26 min.", "Our DFT code, r²SCAN DFPT permittivity and Born charges with their ground state (4 atoms, 432 k-points, 1,372-point k-mesh for the density and further k-points of its own for the field's response): 85 s on 4 vCPUs (Intel Xeon).", "phonopy, phonon spectrum and thermal properties from given force constants (4 atoms): 2 s on 4 vCPUs (AMD EPYC).", "phonopy, phonon density of states from given force constants (4 atoms): 1 s on 4 vCPUs (AMD EPYC).", "phonopy, phonon dispersion from given force constants (4 atoms): 1 s on 4 vCPUs (AMD EPYC).", "Together these used 7.3 vCPU-hours."]}}